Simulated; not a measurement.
{"formula": "PbCO3", "space_group": "Pnma", "property": "large polarons", "method": {"name": "r²SCAN, by Fröhlich's model and Feynman's solution of it, from the band masses, the Born charges and the vibrations at Γ", "program": "dft", "known_error": "In our tests on six simple semiconductors and halides, the electrons' coupling lay within 20% of the value that follows from measurements in five (listed by Devreese, arXiv:cond-mat/0004497) and was half of it in CuCl (whose measured phonon we took from memory), and holes, edges of d or f bands and compounds of Pb, Bi or Po weren't tested."}, "notes": ["Spin–orbit coupling is left out. Where an edge is made of the levels of Pb, other than s levels, it can change that carrier's mass severalfold, and the other values change with the mass.", "Masses are in electron masses, at the polar phonons' energy from each band edge, and α is the Fröhlich coupling. The model leaves out short-range forces, which can trap a carrier whatever its α.", "Here k is in the reciprocal vectors of the cell that is given.", "The remaining notes are on the crystal's structure and ground state.", "The gap in r²SCAN is typically 20 to 30% too narrow, by our tests.", "With spin–orbit coupling a gap in r²SCAN is usually too narrow, so it needn't be nearer the real one than the gap without."], "caution": "Some of these results are doubtful; see the notes after them.", "values": {"electron_frohlich_coupling": 3.57, "electron_polaron_binding_meV": 141, "electron_polaron_mass_m_e": 1.4, "hole_frohlich_coupling": 6.04, "hole_polaron_binding_meV": null, "hole_polaron_mass_m_e": null, "mean_longitudinal_polar_phonon_meV": 38}, "structure": {"cell": {"a": 6.095, "b": 5.189, "c": 8.529}, "sites": [["Pb", "4c", 0.2459, 0.25, 0.0831], ["C", "4c", 0.0886, 0.25, 0.7397], ["O", "4c", 0.097, 0.25, 0.5887], ["O", "8d", 0.0906, 0.0351, 0.8154]], "relaxed_in": "r²SCAN", "starting_structure": "a measured one from the Crystallography Open Database"}, "ground_state": {"method": "r²SCAN", "program": "dft", "energy_above_hull_meV_per_atom": 0, "magnetic_order": "none"}, "notes_on_the_results": {"notes": ["ε∞ is 3.84 and ε₀ is 26.7, and 1/ε∞ − 1/ε₀, as a mean over directions, is 0.224. The longitudinal polar modes that screen most lie between 29 and 178 meV. One mean stands for them only roughly.", "Electrons, at Γ: the conductivity mass is 0.63, and α uses ⟨√m⟩² = 0.64. Summed over the polar modes, α is 3.57, and with a mean phonon of 38 meV the length √(ħ/2mω) is 12.6 Å. The polaron is bound by 141 meV, and its mass is 1.4.", "Holes, at a point near k = (0, 0.25, 0): the conductivity mass is 1.7, and α uses ⟨√m⟩² = 1.8. Summed over the polar modes, α is 6.04, and with a mean phonon of 37 meV the length √(ħ/2mω) is 7.5 Å. The polaron is bound by 252 meV, and its mass is 15. By direction and band, the masses run from about 1.1 to 3.5 or more, so one mass stands for them only roughly. The polaron's binding and mass count as no value, since so strongly coupled a carrier may well trap itself and hop, which a large polaron's model doesn't describe."]}, "run_times": {"this_property": ["r²SCAN DFPT Γ-point phonons, permittivity and Born charges with their ground state (20 atoms, 36 k-points, further k-points of its own for the field's response): 25 s on 16 vCPUs (AMD EPYC).", "r²SCAN single point with band energies, 2 runs (20 atoms, 36 k-points): 9 s (bands at 56 k-points) and 14 s (bands at 98 k-points) on 16 vCPUs (Intel Xeon).", "Together these used 13 vCPU-minutes."]}}